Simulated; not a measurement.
{"material": "amorphous Si₇₉Y₂₁ oxide", "family": "silicate glasses and oxynitrides", "design": {"base": "Si", "second": "Y", "second_percent": 21, "third": null, "third_percent": 0, "fourth": null, "fourth_percent": 0, "nitrogen": 0}, "nominal_atomic_percent": {"O": 65.46, "Si": 27.29, "Y": 7.25}, "method": "One cell of this glass, which learned potentials quenched from the melt and DFT then relaxed. One cell's values scatter about the glass's. Springs kept the hot anions from pairing. So fast a quench leaves more disorder than a real glass has, and the composition may really crystallise or unmix. VASP then calculated the cells in r²SCAN+rVV10 at one k-point, without spin. A cell counts as relaxed if no force is over 0.15 eV/Å. A learned potential proposes how the ions follow a strain or a field, and directions in which it slides are pinned. That can leave one cell's modulus a fifth too high. The moduli are Voigt's averages, an upper bound. Neighbours are counted within 1.32 times the cation's usual distance to its three nearest anions, and their means are over the cations. The mean bond length averages each kind of bond's median. The formation energy is from the elements' crystals and molecules, whose runs had their own cutoff and k-meshes, with no correction. The electrons' responses are plain r²SCAN's. The spectrum is of independent electrons on a finer mesh, with the empty bands raised by HSE06's shift. Tauc's line is fitted where α is 30,000 to 200,000 per cm, and no gap is given where it ends well below the cells' lowest transitions. The index is at 633 nm, from ε∞ in a finite field, with that spectrum's dispersion.", "check_against_measurements": {"summary": "Against measurements on dense films and bulk glasses of oxides and oxynitrides, this method's mean error, and its root-mean-square error in a change, were: density 1% low and 5% (45 cases); Young's modulus 18% low and 21% (29 cases); index 1% high and 3% (34 cases); dielectric constant κ 3% low and 37% (76 cases); Tauc gap 13% low and 23% (31 cases, and 1 with no value). Over amorphous materials of all sorts, they were 1% high and 2% for 50 bond lengths, and 1% high and 13% for 53 coordination numbers. No formation energy or thermal conductivity was compared.", "properties": {"density": {"bar": "met", "least_change_taken_as_resolved": "12%"}, "Young's modulus": {"bar": "missed, with an error in a change of 21% (23% among films), against a bar of 11% and 64% for predicting no change", "least_change_taken_as_resolved": "26%"}, "refractive index": {"bar": "missed, with an error in a change of 4.1% among films, against a bar of 3.5% and 19% for predicting no change", "least_change_taken_as_resolved": "7%"}, "dielectric constant κ": {"bar": "missed, with an error in a change of 37% (45% among films), against a bar of 15% and 90% for predicting no change", "least_change_taken_as_resolved": "57%"}, "Tauc gap": {"bar": "missed, with an error in a change of 23%, against a bar of 9% and 39% for predicting no change", "least_change_taken_as_resolved": "26%"}, "mean bond length": {"bar": "missed, with an error in a change of 2.7% among films, against a bar of 2% and 22% for predicting no change", "least_change_taken_as_resolved": "4%"}, "mean coordination number": {"bar": "missed, with an error in a change of 13% (15% among films), against a bar of 10% and 69% for predicting no change", "least_change_taken_as_resolved": "17%"}}}, "atoms_in_the_cell": {"O": 66, "Si": 27, "Y": 8}, "density_g_per_cm3": 2.942, "youngs_modulus_gpa": 75.884, "mean_coordination": 4.514, "mean_bond_length_angstrom": 1.839, "formation_energy_ev_per_atom": -3.149, "static_dielectric_constant": 6.448, "refractive_index": 1.592, "tauc_gap_ev": 6.729, "bulk_modulus_gpa": 52.332, "shear_modulus_gpa": 30.153, "electronic_dielectric_constant": 2.498, "hse06_gap_between_levels_at_gamma_ev": 5.632, "failures": [], "structure_from_the_learned_potential": {"cubic_cell_side_angstrom": 11.273, "positions_angstrom": {"O": [[9.585, 9.398, 9.976], [8.284, 10.317, 4.718], [0.788, 5.327, 10.831], [8.778, 2.048, 5.21], [9.706, 5.321, 0.988], [10.065, 0.0, 2.634], [10.623, 11.266, 0.043], [6.262, 2.568, 4.309], [8.947, 6.243, 3.348], [0.505, 8.766, 3.65], [1.808, 10.026, 7.987], [5.825, 10.104, 3.439], [6.79, 4.926, 2.58], [5.512, 3.838, 0.738], [4.18, 8.08, 7.471], [6.093, 0.221, 5.656], [6.723, 2.612, 6.812], [7.794, 4.525, 5.04], [4.26, 6.037, 9.135], [8.452, 7.526, 8.352], [10.881, 2.246, 1.493], [2.918, 10.928, 10.218], [9.584, 4.533, 9.948], [3.765, 1.833, 0.205], [5.418, 3.134, 9.654], [2.182, 7.789, 1.757], [7.289, 9.962, 11.108], [7.278, 0.288, 8.014], [1.338, 0.238, 1.821], [3.052, 8.316, 9.737], [7.841, 7.532, 10.9], [4.344, 3.803, 3.151], [7.088, 5.143, 8.906], [3.153, 4.236, 10.812], [2.003, 1.139, 6.993], [10.436, 4.152, 3.264], [4.66, 1.162, 7.532], [6.298, 8.912, 5.761], [0.999, 10.584, 5.447], [5.46, 0.273, 10.428], [4.372, 7.181, 5.183], [3.252, 3.313, 7.837], [2.624, 5.962, 7.022], [10.888, 8.764, 1.15], [4.966, 4.407, 5.648], [10.784, 0.145, 7.383], [4.433, 1.135, 3.148], [4.318, 5.991, 1.93], [0.85, 9.335, 10.273], [6.662, 6.867, 4.232], [2.939, 9.797, 3.866], [9.017, 2.679, 8.542], [2.009, 8.145, 5.759], [6.573, 0.606, 1.557], [0.468, 1.91, 4.001], [9.146, 5.18, 7.401], [10.292, 6.999, 10.198], [3.608, 2.242, 5.315], [1.601, 3.743, 2.412], [4.268, 10.646, 1.301], [6.611, 6.458, 6.822], [7.911, 1.289, 10.68], [0.171, 4.009, 8.153], [5.674, 8.314, 9.683], [5.693, 8.22, 1.083], [0.187, 6.478, 2.41]], "Si": [[4.395, 3.233, 10.917], [11.063, 0.613, 1.562], [5.324, 0.061, 2.442], [6.849, 0.228, 11.269], [3.22, 7.278, 6.396], [6.533, 8.507, 11.062], [5.969, 7.365, 5.595], [0.647, 8.057, 2.201], [3.377, 1.981, 6.949], [5.25, 4.684, 2.139], [10.129, 5.54, 2.54], [6.728, 10.222, 4.886], [4.787, 3.214, 4.6], [7.48, 2.928, 5.321], [9.886, 4.041, 8.35], [2.206, 9.665, 9.522], [4.355, 7.629, 9.039], [7.868, 6.086, 7.853], [10.485, 5.537, 10.856], [1.664, 9.263, 4.671], [8.996, 7.867, 9.834], [0.24, 3.001, 2.822], [7.557, 5.582, 3.846], [6.223, 1.01, 7.063], [10.811, 9.674, 11.08], [1.048, 11.118, 7.057], [4.034, 0.266, 11.184]], "Y": [[9.958, 0.375, 4.698], [2.036, 4.863, 8.829], [2.233, 5.374, 1.261], [9.15, 0.527, 8.887], [5.196, 4.508, 7.761], [4.251, 8.228, 2.572], [7.509, 3.46, 10.307], [2.395, 0.791, 3.591]]}}, "structure_relaxed_by_dft": {"cubic_cell_side_angstrom": 11.255, "positions_angstrom": {"O": [[9.572, 9.38, 9.942], [8.28, 10.272, 4.735], [0.793, 5.31, 10.826], [8.76, 2.035, 5.206], [9.678, 5.311, 0.98], [10.025, 0.005, 2.616], [10.597, 0.003, 0.028], [6.247, 2.568, 4.299], [8.932, 6.255, 3.342], [0.5, 8.764, 3.643], [1.813, 9.998, 7.969], [5.823, 10.095, 3.443], [6.786, 4.915, 2.575], [5.507, 3.826, 0.741], [4.183, 8.071, 7.455], [6.093, 0.229, 5.648], [6.704, 2.61, 6.803], [7.784, 4.52, 5.03], [4.293, 6.028, 9.123], [8.444, 7.51, 8.317], [10.856, 2.254, 1.486], [2.912, 10.905, 10.203], [9.587, 4.512, 9.914], [3.757, 1.829, 0.203], [5.42, 3.117, 9.64], [2.178, 7.787, 1.757], [7.309, 9.95, 11.106], [7.251, 0.283, 8.022], [1.326, 0.236, 1.808], [3.048, 8.288, 9.721], [7.837, 7.511, 10.874], [4.329, 3.81, 3.141], [7.093, 5.13, 8.895], [3.154, 4.237, 10.796], [1.984, 1.142, 6.993], [10.408, 4.15, 3.261], [4.638, 1.151, 7.517], [6.269, 8.897, 5.762], [1.002, 10.57, 5.443], [5.457, 0.255, 10.423], [4.352, 7.161, 5.171], [3.249, 3.312, 7.833], [2.616, 5.958, 7.03], [10.859, 8.752, 1.145], [4.951, 4.403, 5.643], [10.762, 0.13, 7.381], [4.421, 1.149, 3.153], [4.323, 5.997, 1.919], [0.845, 9.321, 10.254], [6.641, 6.859, 4.223], [2.938, 9.79, 3.861], [9.01, 2.656, 8.512], [1.998, 8.134, 5.753], [6.56, 0.618, 1.564], [0.453, 1.9, 3.996], [9.136, 5.153, 7.369], [10.284, 6.978, 10.165], [3.585, 2.244, 5.308], [1.601, 3.732, 2.412], [4.255, 10.634, 1.319], [6.596, 6.436, 6.807], [7.906, 1.298, 10.67], [0.189, 3.99, 8.119], [5.679, 8.328, 9.663], [5.693, 8.221, 1.082], [0.186, 6.47, 2.402]], "Si": [[4.393, 3.227, 10.898], [11.03, 0.619, 1.547], [5.317, 0.071, 2.453], [6.851, 0.23, 0.006], [3.211, 7.268, 6.389], [6.54, 8.501, 11.045], [5.948, 7.349, 5.59], [0.639, 8.05, 2.194], [3.358, 1.982, 6.941], [5.247, 4.683, 2.13], [10.106, 5.538, 2.533], [6.717, 10.198, 4.89], [4.767, 3.213, 4.589], [7.466, 2.924, 5.314], [9.882, 4.013, 8.315], [2.203, 9.64, 9.507], [4.367, 7.622, 9.025], [7.863, 6.067, 7.827], [10.469, 5.52, 10.833], [1.66, 9.251, 4.666], [8.988, 7.849, 9.799], [0.232, 3.003, 2.822], [7.546, 5.582, 3.838], [6.206, 1.007, 7.063], [10.784, 9.662, 11.055], [1.043, 11.093, 7.051], [4.026, 0.259, 11.173]], "Y": [[9.937, 0.362, 4.685], [2.031, 4.857, 8.824], [2.237, 5.372, 1.272], [9.137, 0.509, 8.878], [5.201, 4.492, 7.759], [4.247, 8.233, 2.56], [7.51, 3.457, 10.296], [2.382, 0.8, 3.577]]}}, "run_times": ["melt and quench on the learned potential PET-MAD-S 1.6 (with VASP's single points, to correct its pressure), 6 runs (96 to 104 atoms): 4,162 to 8,891 s each on 4 vCPUs (AMD EPYC, Intel Xeon).", "r²SCAN+rVV10 relaxation in VASP, 6 runs (96 to 104 atoms): 223 to 886 s each on 16 vCPUs (AMD EPYC, Intel Xeon).", "r²SCAN response to a field in VASP, 4 runs (96 to 101 atoms): 1,343 to 1,960 s each on 16 vCPUs (AMD EPYC, Intel Xeon).", "r²SCAN+rVV10 force constants in VASP, 4 runs (96 to 101 atoms): 424 to 695 s each on 16 vCPUs (AMD EPYC, Intel Xeon).", "r²SCAN+rVV10 elastic constants in VASP, 6 runs (96 to 104 atoms): 780 to 1,371 s each on 16 vCPUs (AMD EPYC).", "HSE06 levels in VASP, 4 runs (96 to 101 atoms): 181 to 249 s each on 16 vCPUs (AMD EPYC).", "r²SCAN optical spectrum in VASP, 4 runs (96 to 101 atoms): 385 to 689 s each on 16 vCPUs (AMD EPYC, Intel Xeon).", "r²SCAN response to a field in VASP (again, by damped steps, as the Born charges had missed their sum rule) (96 atoms): 3,001 s on 16 vCPUs (AMD EPYC)."]}